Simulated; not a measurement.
{"formula": "GdAuSn", "space_group": "P6_3mc", "property": "altermagnetism and spin splitting", "method": {"name": "r²SCAN", "program": "dft", "known_error": "Its classing of a given order agreed with a second analysis for all 137 antiferromagnets in our tests, so it is as sure as the calculated order and structure."}, "notes": ["These values belong to the calculated collinear order, which may well not be the real one, and another order would have others.", "The values leave out spin–orbit coupling.", "The remaining notes are on the crystal's structure and ground state.", "A real form can lie above another if it is made at high pressure or temperature. DFT can also misrank two forms, as r²SCAN puts rutile above anatase, and hcp Co above bcc.", "r²SCAN can choose the wrong magnetic order in a metal."], "caution": "The crystal's structure or ground state is in some doubt; see the notes after the results.", "structure": {"cell": {"a": 4.7, "c": 7.505}, "sites": [["Gd", "2a", 0, 0, 0], ["Au", "2b", "1/3", "2/3", 0.1755], ["Sn", "2b", "1/3", "2/3", 0.7754]], "relaxed_in": "r²SCAN", "starting_structure": "a calculated one from the Materials Project"}, "values": {"is_altermagnet": false, "largest_spin_moment_within_a_sphere_μB": 7.11, "best_other_order_less_best_altermagnet_meV_per_magnetic_atom": -15}, "ground_state": {"method": "r²SCAN", "program": "dft", "energy_above_hull_meV_per_atom": 33, "magnetic_order": "antiferromagnetic"}, "notes_on_the_results": {"notes": ["In the calculated order, spins are parallel out to 3.75 Å, and opposed in 2/3 of the Gd–Gd pairs at 4.70 Å and in 2/3 at 6.01 Å. The real crystal's pattern can be another.", "It isn't an altermagnet, since a translation takes one spin's atoms to the other's, which makes the two spins' bands the same at every k-point. Of the orders that were searched, the best altermagnet lies 15 meV per Gd higher. That compares the best order of each sort on the structure and k-points of the search's rougher runs, and so leaves out what each gains by relaxing.", "The remaining notes are on the crystal's structure and ground state.", "The crystal lies 33 meV per atom above another structure of this formula, one from the Materials Project in space group F-43m.", "A non-collinear magnetic order, of which none was calculated, is likely to be lower."]}}